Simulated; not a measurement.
{"series": "Guests put into the same voids of amorphous W₃₉Si₂₃N₃₈, in which only the guest changes", "guest": "Bi", "host": "amorphous W₃₉Si₂₃N₃₈", "what": "One extra Bi atom, put in turn into each cell's roomiest void and the roomiest that lies 4.5 Å or more from that, and the lowest way that was found out of the place in which it comes to rest. That can be the site of a host atom, which it has pushed away. These are single hops, often uphill or with neighbours moving too, and not a path across the film.", "method": "Plane-wave PAW DFT in our DFT code, in neutral cells at the host's own lattice, with a Gaussian smearing of 0.1 eV and no vibrational terms. r²SCAN relaxed the atoms to about 0.025 eV/Å, and ran climbing-image elastic bands to 0.06, at the one k-point (¼, ¼, ¼) and without the program's default test that a top has only one unstable direction. Its energies are single points with a search for lower electronic states, on a shifted 2×2×2 mesh, with a smooth cutoff centred on 510 eV, and are extrapolated to no smearing. PBEsol and RPBE have the same structures, scaled to the host's volume in that functional, with no relaxation or search of their own, so a very low barrier can come out negative. They start from r²SCAN's state, or for a foreign guest from V to Ni afresh, with a moment on it.", "search": "The learned potential PET-MAD-S 1.6 let the guest fall, up to six times, to any lower state that it found within 2 Å or behind a barrier under 0.3 eV. It then pulled it in up to 16 directions until it rested in a well 2 Å or more away, and relaxed up to six of those paths. r²SCAN ran up to four of the lowest. From r²SCAN's start, another learned potential then made bands to up to 32 points around the guest, and r²SCAN ran up to three of the lowest. Where r²SCAN met a lower start, both searches proposed again from there, for up to six rounds in all. r²SCAN's lowest band from the last start that moves the guest 1.8 Å or more is given, with any that ends in a well preferred. In 1 of the voids a like guest's result pointed to a much lower path or site, so its path, or its whole structure with this guest in its place, was tried too, with more rounds from any lower start. ", "definitions": "The solution energy is the cell's with the guest, less the host's and that of an atom of the guest's element. Where the host relaxed to a lower state once the guest was taken out, that state is the reference (host_settled_by_eV). The barrier is the path's top over its start, and the top over the element is the sum of those two. Any settling of the glass along the path counts in its top and end. Where the guest's resting place includes the chief moves of a still lower state, which the same cell reached once a guest was taken out in another run, that one is the reference (host_settled_in_another_run_by_eV). An element's reference is its crystal, relaxed in each functional: rhombohedral Bi. A rate is (kT/h) exp(−barrier/kT), with that prefactor assumed, for a guest that is already at the start. It ignores the hop back, and so is no rate of diffusion. Neighbours lie within 0.45 Å of the sum of the two covalent radii. Charges and volumes are Bader's, and are null where the program warned of unstable basins at or beside the guest, and for Be, whose charges proved erratic. Moments are Hirshfeld's, and in a host that is otherwise no magnet a small one on the cell alone may be an artefact. atoms_near lists those within 3.6 Å of the guest, by their x, y and z from it in Å. band is at the one k-point, and gives each image's distance of the guest from its start in Å, and its energy in eV. Of the other bands, an unfinished one was usually stopped as too high, so its top is no saddle, and one to no well ends under 0.05 eV below its top. band's_warnings are the program's own codes. estimated_change_at_a_relaxed_volume_eV comes from the pressures and the bulk modulus, and isn't included in any value.", "lab_check": "This missed its check. It rests on three loose measurements of Cu's activation energy, with a mark of 25% on average. The last probably includes the energy of solution, and our mean top over the element is 58% under it. We found no value that we could use for amorphous Ta–N, Ta–Si–N, Ti–Si–N, W–N or a carbide. In 32 scored cases in metallic glasses the same barrier was on average 53% off, and too low in all. So these single hops' barriers and rates shouldn't be taken for those of long-range diffusion. No solution energy was checked.", "known_errors": "Sites differ, so in nitrides and carbides a case's mean solution energy has a standard error of about 0.24 eV (34% of its typical size), and its mean barrier one of 0.23 eV (18%). In other hosts those are 0.16 eV (26%) and 0.18 eV (16%). A missed path leaves a barrier too high, and a missed site leaves a solution energy too high and usually its barrier too low. A settling of the glass that no run exposed counts as binding, and leaves a solution energy too low. The later rounds of the search lowered the first round's top by over 0.1 eV in 161 of 791 voids. In 5% of hops the motion across the top is chiefly the host's, so the barrier of the guest's own step may differ. In 15 cases, a search twice as hard from another seed moved 90 solution energies by a mean of 0.24 eV (31% of their mean size): 22 down and 14 up by over 0.1 eV, and at worst by 2.0. It moved 88 barriers by a mean of 0.29 eV (22% of their mean size): 22 down and 24 up by over 0.1 eV, and at worst by 2.5. It moved those 15 cases' mean barriers by a mean of 0.16 eV (12% of their mean size). Going from the one k-point to the mesh moved 1309 barriers of voids and vacancies by a mean of 0.05 eV (5% of their mean size), and a 3×3×3 mesh then moved 16 voids' barriers by a mean of 0.02 eV (1% of their mean size). VASP's r²SCAN, on the same structures, differed from 23 barriers by a mean of 0.005 eV (0.5% of their mean size). The test of a top's order left 13 voids' barriers unchanged, 12 of them in metallic glasses. Three more, in trial cells of nitrides, gave no comparison, as the repeat found a lower start. No larger cell was tried.", "the_host": {"cells": "3 periodic cells with no surface, chosen from four or five for a low energy and no strong Bragg peak, though so small a cell can be partly ordered or demixed. Learned potentials quenched them from the melt (NEP89, under 1 GPa, at about 7 and 30 K/ps), with springs to keep hot anions from pairing. The learned PET-MAD-S 1.6 annealed each briefly and kept whichever of 330 or more local disturbances, swaps of unlike atoms among them, lowered it, and r²SCAN relaxed it to about zero stress. Such a glass can still settle further, and a deposited film can be more porous, less pure or crystalline.", "atoms_in_a_cell": {"N": 43, "Si": 26, "W": 43}, "in_r²SCAN_without_spin": {"density_g_cm3": 10.99, "one_cell's_rough_bulk_modulus_GPa": 190, "states_at_the_Fermi_level_per_eV_and_atom": 0.27, "mean_Bader_charges_e": {"N": -1.89, "Si": 1.61, "W": 0.91}}}, "over_the_voids": {"solution_energy_eV": {"count": 6, "mean": {"r²SCAN": 2.29, "PBEsol": 1.71, "RPBE": 2.27}, "r²SCAN's_range": [3.0], "r²SCAN's_standard_error": 0.2, "methods'_agreement_beyond_0.05_eV": {"on_each_member's_sign": {"agree": 6, "disagree": 0}, "on_each_pair's_order": {"agree": 12, "disagree": 1, "too_close_to_tell": 2}}}, "barrier_eV": {"count": 6, "mean": {"r²SCAN": 1.7, "PBEsol": 1.51, "RPBE": 1.37}, "r²SCAN's_range": [0.79, 2.91], "r²SCAN's_standard_error": 0.33, "methods'_agreement_beyond_0.05_eV": {"on_each_member's_sign": {"agree": 6, "disagree": 0}, "on_each_pair's_order": {"agree": 14, "disagree": 1}}}, "top_over_the_element_eV": {"count": 6, "mean": {"r²SCAN": 3.99, "PBEsol": 3.23, "RPBE": 3.65}, "r²SCAN's_range": [3.06], "r²SCAN's_standard_error": 0.31, "methods'_agreement_beyond_0.05_eV": {"on_each_member's_sign": {"agree": 6, "disagree": 0}, "on_each_pair's_order": {"agree": 14, "disagree": 1}}}}, "voids": [{"cell": 1, "solution_energy_eV": {"PBEsol": 1.13, "RPBE": 1.53}, "barrier_eV": {"r²SCAN": 2.91, "RPBE": 2.45}, "top_over_the_element_eV": {"r²SCAN": 4.7, "PBEsol": 3.87, "RPBE": 3.98}, "end_over_start_eV": {"r²SCAN": 2.16, "PBEsol": 2.04, "RPBE": 1.69}, "log10_of_the_hop's_rate_per_s": {"100 °C": {"r²SCAN": -26.5, "PBEsol": -24.1, "RPBE": -20.2, "spread": 6.3}, "400 °C": {"r²SCAN": -8.7, "PBEsol": -7.4, "RPBE": -5.2, "spread": 3.5}}, "in_r²SCAN": {"start's_distance_from_the_void_Å": 1.0, "at_the_start": {"neighbours": {"N": {"count": 2, "shortest_Å": 2.48, "mean_Å": 2.55}, "Si": {"count": 1, "shortest_Å": 2.58, "mean_Å": 2.58}, "W": {"count": 6, "shortest_Å": 2.96, "mean_Å": 3.13}}, "charge_e": 0.47, "volume_Å³": 21.6, "moment_μB": 0.0, "atoms_near": "N 1.04 -0.27 2.24; Si -2.57 0.16 -0.10; N -0.74 -2.38 -0.80; N 1.98 1.89 0.54; W -1.67 2.37 0.58; W -0.80 0.54 2.81; W -1.98 -2.01 0.98; W 1.43 -2.63 -0.70; N 1.23 1.51 -2.43; Si 2.31 0.88 1.96; Si 0.63 3.00 1.04; Si -0.66 -1.90 -2.54; Si 2.54 1.76 -1.22; W -0.88 1.87 -2.66; W 0.73 -2.42 2.31; N -1.17 -0.32 -3.22; N 2.32 -2.43 0.99; N 1.04 -2.01 -2.70; N 3.37 0.17 -1.09"}, "host_atoms_displaced_over_1_Å_at_the_start": {"W": 1}, "rise_in_the_cell's_pressure_on_insertion_GPa": 3.03, "estimated_change_at_a_relaxed_volume_eV": {"solution_energy": -0.28, "barrier": -0.48}, "at_the_top": {"neighbours": {"N": {"count": 1, "shortest_Å": 2.2, "mean_Å": 2.2}, "Si": {"count": 1, "shortest_Å": 2.64, "mean_Å": 2.64}, "W": {"count": 5, "shortest_Å": 2.7, "mean_Å": 2.95}}, "charge_e": 0.39, "volume_Å³": 21.6, "moment_μB": 0.0}, "moving_most_across_the_top": "the guest", "at_the_end": {"neighbours": {"N": {"count": 1, "shortest_Å": 2.24, "mean_Å": 2.24}, "Si": {"count": 1, "shortest_Å": 2.85, "mean_Å": 2.85}, "W": {"count": 8, "shortest_Å": 2.73, "mean_Å": 3.01}}, "charge_e": 0.22, "volume_Å³": 20.5, "moment_μB": 0.0}, "jump_Å": 2.08, "neighbours_left_behind": 3, "other_atoms_that_moved_over_1_Å": ["W 1.9", "W 1.7", "W 1.0"], "band": [[0.0, 0.0], [0.0, 0.15], [0.1, 0.28], [0.3, 0.82], [0.3, 1.73], [0.3, 1.84], [0.3, 1.49], [0.5, 2.41], [1.3, 2.96], [1.9, 2.4], [2.1, 2.22]], "other_bands'_tops_eV": ["3.14 (unfinished)"], "proposed_paths_that_gave_no_band": 1, "moved_with_spin": false, "rise_in_the_cell's_pressure_from_start_to_top_GPa": 2.26}}, {"cell": 1, "barrier_eV": {"PBEsol": 2.12, "RPBE": 1.76}, "end_over_start_eV": {"PBEsol": 1.74, "RPBE": 1.42}, "log10_of_the_hop's_rate_per_s": {"100 °C": {"r²SCAN": -18.7, "PBEsol": -15.7, "RPBE": -10.9, "spread": 7.8}, "400 °C": {"r²SCAN": -4.4, "PBEsol": -2.7, "RPBE": 0.0, "spread": 4.4}}, "host_settled_in_another_run_by_eV": {"r²SCAN": 0.94}, "in_r²SCAN": {"start's_distance_from_the_void_Å": 1.4, "at_the_start": {"neighbours": {"N": {"count": 4, "shortest_Å": 2.13, "mean_Å": 2.27}, "Si": {"count": 1, "shortest_Å": 3.01, "mean_Å": 3.01}, "W": {"count": 2, "shortest_Å": 3.05, "mean_Å": 3.24}}, "charge_e": 1.63, "volume_Å³": 18.7, "moment_μB": 0.0}, "host_atoms_displaced_over_1_Å_at_the_start": {"N": 2, "Si": 2, "W": 2}, "rise_in_the_cell's_pressure_on_insertion_GPa": 3.77, "estimated_change_at_a_relaxed_volume_eV": {"solution_energy": -0.46, "barrier": -0.38}, "at_the_top": {"neighbours": {"N": {"count": 3, "shortest_Å": 2.27, "mean_Å": 2.48}, "Si": {"count": 2, "shortest_Å": 2.83, "mean_Å": 2.9}, "W": {"count": 5, "shortest_Å": 2.77, "mean_Å": 3.16}}, "charge_e": null, "moment_μB": 0.0, "atoms_near": "N 0.80 -0.69 2.01; N -2.24 1.17 0.37; N 0.66 0.81 -2.38; N 1.34 -2.31 -0.48; W 1.93 -0.74 -1.85; N -0.28 2.71 -0.49; Si 1.15 -2.25 1.28; Si -2.50 0.86 -1.35; W -1.40 -0.02 2.63; Si -1.45 2.63 0.79; W -0.93 -0.69 -2.94; N -0.83 2.21 2.32; W 1.87 2.35 -1.52; Si 2.52 -0.17 2.36; W -0.80 2.25 -2.58"}, "moving_most_across_the_top": "the guest", "at_the_end": {"neighbours": {"N": {"count": 1, "shortest_Å": 2.35, "mean_Å": 2.35}, "Si": {"count": 2, "shortest_Å": 2.79, "mean_Å": 2.84}, "W": {"count": 7, "shortest_Å": 2.83, "mean_Å": 3.09}}, "charge_e": null, "moment_μB": 0.0}, "jump_Å": 4.37, "neighbours_left_behind": 7, "other_atoms_that_moved_over_1_Å": [], "band": [[0.0, 0.0], [0.0, 0.46], [0.0, 0.05], [0.3, 0.24], [1.0, 0.95], [1.7, 1.66], [2.5, 2.13], [2.9, 2.18], [3.4, 2.28], [3.9, 2.12], [4.4, 1.99]], "other_bands'_tops_eV": ["2.39", "2.51", "2.51", "2.63"], "moved_with_spin": false, "rise_in_the_cell's_pressure_from_start_to_top_GPa": 1.55}}, {"cell": 2, "doubts": ["Some of these results are doubtful; see the notes after them."], "solution_energy_eV": {"r²SCAN": 2.17, "PBEsol": 1.76, "RPBE": 2.26}, "barrier_eV": {"r²SCAN": 1.29, "PBEsol": 0.92, "RPBE": 1.08}, "top_over_the_element_eV": {"r²SCAN": 3.46, "PBEsol": 2.67, "RPBE": 3.34}, "end_over_start_eV": {"r²SCAN": 1.18, "PBEsol": 0.89, "RPBE": 0.95}, "log10_of_the_hop's_rate_per_s": {"100 °C": {"r²SCAN": -4.6, "PBEsol": 0.5, "RPBE": -1.7, "spread": 5.1}, "400 °C": {"r²SCAN": 3.5, "PBEsol": 6.3, "RPBE": 5.0, "spread": 2.8}}, "host_settled_by_eV": {"r²SCAN": 0.91}, "in_r²SCAN": {"start's_distance_from_the_void_Å": 1.4, "at_the_start": {"neighbours": {"N": {"count": 1, "shortest_Å": 2.61, "mean_Å": 2.61}, "Si": {"count": 2, "shortest_Å": 2.67, "mean_Å": 2.81}, "W": {"count": 3, "shortest_Å": 2.91, "mean_Å": 3.09}}, "charge_e": 0.53, "volume_Å³": 24.0, "moment_μB": 0.0, "atoms_near": "N 0.00 1.80 -1.90; Si -0.03 -2.67 0.21; N -2.73 0.67 0.18; W 2.16 -1.56 1.17; Si 0.82 0.45 2.79; W 0.64 -2.11 -1.99; N 1.62 1.76 1.90; Si -2.69 -0.75 1.32; Si 0.87 0.71 -2.91; N -0.85 0.24 3.11; N -0.14 -0.67 -3.17; N 2.41 0.50 -2.15; Si 2.99 0.79 1.34; W -0.94 -1.99 2.58"}, "host_atoms_displaced_over_1_Å_at_the_start": {"Si": 1}, "rise_in_the_cell's_pressure_on_insertion_GPa": 2.22, "estimated_change_at_a_relaxed_volume_eV": {"solution_energy": -0.31, "barrier": -0.03}, "at_the_top": {"neighbours": {"N": {"count": 4, "shortest_Å": 2.24, "mean_Å": 2.35}, "Si": {"count": 1, "shortest_Å": 2.98, "mean_Å": 2.98}, "W": {"count": 1, "shortest_Å": 3.37, "mean_Å": 3.37}}, "charge_e": 1.71, "volume_Å³": 18.1, "moment_μB": 0.0}, "moving_most_across_the_top": "Si, 3.0 Å from the guest", "at_the_end": {"neighbours": {"N": {"count": 5, "shortest_Å": 2.24, "mean_Å": 2.39}, "Si": {"count": 1, "shortest_Å": 3.03, "mean_Å": 3.03}, "W": {"count": 1, "shortest_Å": 3.41, "mean_Å": 3.41}}, "charge_e": 1.73, "volume_Å³": 18.1, "moment_μB": 0.0}, "jump_Å": 2.18, "neighbours_left_behind": 5, "other_atoms_that_moved_over_1_Å": ["Si 1.2", "Si 1.0"], "band": [[0.0, 0.0], [0.1, 0.13], [0.3, 0.26], [0.6, 0.14], [1.1, 0.17], [1.4, 0.51], [1.6, 0.77], [1.8, 0.83], [2.1, 1.29], [2.2, 1.18]], "other_bands'_tops_eV": ["2.14", "2.28 (unfinished)", "4.22 (unfinished)"], "moved_with_spin": false, "rise_in_the_cell's_pressure_from_start_to_top_GPa": 0.15}, "notes_on_the_results": {"doubts": ["The host settled by 0.9 eV around this guest, so its cell is no longer quite the one that other guests met."]}}, {"cell": 2, "doubts": ["Some of these results are doubtful; see the notes after them."], "solution_energy_eV": {"r²SCAN": 2.11, "PBEsol": 1.5, "RPBE": 2.13}, "barrier_eV": {"r²SCAN": 1.75, "PBEsol": 1.56, "RPBE": 1.39}, "top_over_the_element_eV": {"r²SCAN": 3.86, "PBEsol": 3.06, "RPBE": 3.52}, "end_over_start_eV": {"r²SCAN": 1.46, "PBEsol": 1.46, "RPBE": 1.52}, "log10_of_the_hop's_rate_per_s": {"100 °C": {"r²SCAN": -10.8, "PBEsol": -8.2, "RPBE": -5.9, "spread": 4.9}, "400 °C": {"r²SCAN": 0.0, "PBEsol": 1.5, "RPBE": 2.7, "spread": 2.7}}, "host_settled_by_eV": {"r²SCAN": 0.49}, "in_r²SCAN": {"start's_distance_from_the_void_Å": 0.7, "at_the_start": {"neighbours": {"Si": {"count": 1, "shortest_Å": 2.8, "mean_Å": 2.8}, "W": {"count": 7, "shortest_Å": 2.76, "mean_Å": 2.96}}, "charge_e": 0.04, "volume_Å³": 21.6, "moment_μB": 0.0}, "host_atoms_displaced_over_1_Å_at_the_start": {}, "rise_in_the_cell's_pressure_on_insertion_GPa": 2.28, "estimated_change_at_a_relaxed_volume_eV": {"solution_energy": -0.14, "barrier": -0.11}, "at_the_top": {"neighbours": {"N": {"count": 1, "shortest_Å": 2.38, "mean_Å": 2.38}, "Si": {"count": 1, "shortest_Å": 2.9, "mean_Å": 2.9}, "W": {"count": 8, "shortest_Å": 2.76, "mean_Å": 3.18}}, "charge_e": 0.29, "volume_Å³": 22.3, "moment_μB": 0.0, "atoms_near": "N -2.00 -0.77 -1.04; W 1.09 -1.69 -1.89; Si -1.36 2.23 -1.26; N 0.90 -1.26 2.45; W 1.22 2.41 -1.08; N -1.29 1.40 2.30; W 2.32 -1.72 0.99; W -0.58 -2.50 1.72; N 1.07 2.85 0.92; N 2.08 0.00 -2.59; W -1.41 -2.81 -1.22; W 0.01 0.27 3.36; W 0.35 0.64 -3.33; N -2.60 2.24 -0.04; N -1.65 1.35 -2.73; W 2.82 1.83 0.96; Si -2.83 1.58 1.52"}, "moving_most_across_the_top": "N, 3.3 Å from the guest", "at_the_end": {"neighbours": {"N": {"count": 1, "shortest_Å": 2.57, "mean_Å": 2.57}, "Si": {"count": 2, "shortest_Å": 2.93, "mean_Å": 2.93}, "W": {"count": 8, "shortest_Å": 2.68, "mean_Å": 2.89}}, "charge_e": -0.04, "volume_Å³": 20.2, "moment_μB": 0.0}, "jump_Å": 3.03, "neighbours_left_behind": 4, "other_atoms_that_moved_over_1_Å": ["N 1.7", "W 1.6"], "band": [[0.0, 0.0], [0.7, 0.91], [0.5, 1.85], [0.6, 1.68], [0.6, 0.07], [1.9, 1.52], [3.0, 1.5]], "band's_warnings": ["neb_end_point"], "other_bands'_tops_eV": ["3.24", "3.56", "4.33", "3.44 (unfinished)", "6.87 (unfinished)"], "moved_with_spin": false, "rise_in_the_cell's_pressure_from_start_to_top_GPa": 0.81}, "notes_on_the_results": {"doubts": ["The host settled by 0.5 eV around this guest, so its cell is no longer quite the one that other guests met."]}}, {"cell": 3, "solution_energy_eV": {"r²SCAN": 1.94, "PBEsol": 1.15, "RPBE": 2.25}, "barrier_eV": {"r²SCAN": 1.12, "PBEsol": 0.97, "RPBE": 0.86}, "top_over_the_element_eV": {"r²SCAN": 3.06, "PBEsol": 2.12, "RPBE": 3.11}, "end_over_start_eV": {"r²SCAN": 0.79, "PBEsol": 0.66, "RPBE": 0.56}, "log10_of_the_hop's_rate_per_s": {"100 °C": {"r²SCAN": -2.3, "PBEsol": -0.2, "RPBE": 1.3, "spread": 3.6}, "400 °C": {"r²SCAN": 4.7, "PBEsol": 5.9, "RPBE": 6.7, "spread": 2.0}}, "in_r²SCAN": {"start's_distance_from_the_void_Å": 1.2, "at_the_start": {"neighbours": {"N": {"count": 3, "shortest_Å": 2.36, "mean_Å": 2.37}, "W": {"count": 3, "shortest_Å": 2.92, "mean_Å": 3.08}}, "charge_e": 0.99, "volume_Å³": 22.9, "moment_μB": 0.0, "atoms_near": "N 1.12 -0.51 -2.02; N -1.41 1.86 -0.43; N -1.02 -0.33 2.13; W 0.85 0.23 2.79; Si 0.92 -2.28 -1.83; W 1.90 2.14 1.12; Si -0.24 2.79 -1.44; N 2.67 0.22 1.74; N -1.96 -2.56 0.38; W 2.46 1.17 -1.79; Si -1.92 -1.79 1.95; N -3.32 -0.12 -0.41; N 1.87 -2.78 -0.55; Si -1.89 2.58 1.21; Si -2.94 1.37 -1.22; N 0.82 3.46 -0.21"}, "host_atoms_displaced_over_1_Å_at_the_start": {"N": 1, "W": 2}, "rise_in_the_cell's_pressure_on_insertion_GPa": 0.67, "estimated_change_at_a_relaxed_volume_eV": {"solution_energy": -0.01, "barrier": -0.05}, "at_the_top": {"neighbours": {"N": {"count": 3, "shortest_Å": 2.42, "mean_Å": 2.5}, "Si": {"count": 2, "shortest_Å": 2.72, "mean_Å": 2.82}, "W": {"count": 5, "shortest_Å": 2.76, "mean_Å": 3.29}}, "charge_e": 0.72, "volume_Å³": 23.0, "moment_μB": 0.0, "atoms_near": "N -1.57 0.97 1.57; N 1.36 -1.66 -1.23; N 0.46 0.61 -2.49; Si 0.30 -1.15 -2.45; W 0.25 1.52 2.29; N -2.58 -1.36 -0.11; Si -2.51 -0.48 1.42; N 2.18 1.54 1.35; W 2.35 -0.59 2.24; N 3.05 -1.28 0.56; W 1.57 2.16 -2.10; N 3.06 0.63 -1.36; Si 3.01 -1.13 -1.20; W 1.61 -3.04 0.38; W 0.13 -1.88 2.96; N -1.03 -2.31 -2.53"}, "moving_most_across_the_top": "the guest", "at_the_end": {"neighbours": {"N": {"count": 2, "shortest_Å": 2.33, "mean_Å": 2.48}, "Si": {"count": 2, "shortest_Å": 2.73, "mean_Å": 2.8}, "W": {"count": 5, "shortest_Å": 2.89, "mean_Å": 3.02}}, "charge_e": 0.35, "volume_Å³": 23.4, "moment_μB": 0.0}, "jump_Å": 2.1, "neighbours_left_behind": 4, "other_atoms_that_moved_over_1_Å": ["N 1.6"], "band": [[0.0, 0.0], [0.0, 0.33], [0.0, 0.69], [0.1, 0.24], [0.1, 0.11], [0.3, 0.25], [0.8, 0.67], [1.4, 1.09], [2.1, 0.81]], "proposed_paths_that_gave_no_band": 1, "moved_with_spin": false, "rise_in_the_cell's_pressure_from_start_to_top_GPa": 0.89}}, {"cell": 3, "solution_energy_eV": {"r²SCAN": 3.0, "PBEsol": 2.41, "RPBE": 2.86}, "barrier_eV": {"r²SCAN": 0.79, "PBEsol": 0.78, "RPBE": 0.7}, "top_over_the_element_eV": {"r²SCAN": 3.8, "PBEsol": 3.19, "RPBE": 3.57}, "end_over_start_eV": {"r²SCAN": 0.28, "PBEsol": 0.29, "RPBE": 0.15}, "log10_of_the_hop's_rate_per_s": {"100 °C": {"r²SCAN": 2.2, "PBEsol": 2.3, "RPBE": 3.4, "spread": 1.2}, "400 °C": {"r²SCAN": 7.2, "PBEsol": 7.3, "RPBE": 7.9, "spread": 0.7}}, "in_r²SCAN": {"start's_distance_from_the_void_Å": 1.3, "at_the_start": {"neighbours": {"N": {"count": 2, "shortest_Å": 2.2, "mean_Å": 2.29}, "Si": {"count": 2, "shortest_Å": 2.93, "mean_Å": 2.96}, "W": {"count": 4, "shortest_Å": 2.66, "mean_Å": 2.87}}, "charge_e": 0.8, "volume_Å³": 18.9, "moment_μB": 0.0, "atoms_near": "N 0.42 -2.09 0.53; N 1.88 0.28 1.44; W -1.58 1.68 1.32; N -1.03 2.33 -0.90; W 1.24 -0.54 -2.42; W 2.44 -1.47 0.25; N -2.18 -1.53 -1.13; Si -0.88 -1.69 -2.22; Si -2.95 -0.18 -0.44; Si -0.04 1.74 -2.50; W 0.79 2.25 2.11; Si 1.55 -0.84 2.82; Si -0.25 -3.40 -0.37; N 2.24 -2.20 -1.57; Si 0.23 3.48 -0.71; N 1.41 3.26 0.50; Si 3.13 0.93 -1.51"}, "host_atoms_displaced_over_1_Å_at_the_start": {"N": 2, "Si": 2, "W": 1}, "rise_in_the_cell's_pressure_on_insertion_GPa": 4.02, "estimated_change_at_a_relaxed_volume_eV": {"solution_energy": -0.37, "barrier": -0.08}, "at_the_top": {"neighbours": {"N": {"count": 2, "shortest_Å": 2.13, "mean_Å": 2.28}, "Si": {"count": 2, "shortest_Å": 2.93, "mean_Å": 2.98}, "W": {"count": 4, "shortest_Å": 2.64, "mean_Å": 3.0}}, "charge_e": 0.86, "volume_Å³": 20.1, "moment_μB": 0.0}, "moving_most_across_the_top": "the guest", "at_the_end": {"neighbours": {"N": {"count": 1, "shortest_Å": 2.27, "mean_Å": 2.27}, "Si": {"count": 2, "shortest_Å": 2.86, "mean_Å": 2.9}, "W": {"count": 7, "shortest_Å": 2.66, "mean_Å": 3.2}}, "charge_e": 0.46, "volume_Å³": 21.7, "moment_μB": 0.0}, "jump_Å": 1.84, "neighbours_left_behind": 4, "other_atoms_that_moved_over_1_Å": [], "band": [[0.0, 0.0], [0.1, 0.04], [0.3, 0.24], [0.7, 0.67], [0.9, 0.79], [1.3, 0.67], [1.6, 0.44], [1.8, 0.32], [1.8, 0.27]], "other_bands'_tops_eV": ["0.80", "1.66 (unfinished)", "2.89 (unfinished)"], "moved_with_spin": false, "rise_in_the_cell's_pressure_from_start_to_top_GPa": 0.43}}], "run_times": ["a search for paths on the learned potential PET-MAD-S 1.6 (113 atoms): 3,300 s on 16 vCPUs (Intel Xeon).", "r²SCAN relaxations and elastic bands in our DFT code, for a guest in a void, 20 runs (113 atoms): 25 to 141 s each on one H100.", "searches for saddles and their ends with a learned potential, and not DFT, 9 runs (113 atoms): 18 to 116 s each on one shared H100.", "searches for lower electronic states, and single points in r²SCAN, PBEsol and RPBE, in our DFT code, 10 runs (112 to 113 atoms): 30 to 89 s each on one H100.", "a search for paths on the learned potential PET-MAD-S 1.6, 4 runs (113 atoms): 1,152 to 1,904 s each on 4 vCPUs (AMD EPYC, Intel Xeon).", "r²SCAN relaxation of an element's crystal in our DFT code (2 atoms): 18 s on 8 vCPUs (AMD EPYC).", "PBEsol relaxation of an element's crystal in our DFT code (2 atoms): 12 s on 8 vCPUs (AMD EPYC).", "RPBE relaxation of an element's crystal in our DFT code (2 atoms): 13 s on 8 vCPUs (AMD EPYC).", "searches for lower electronic states, and single points in r²SCAN, PBEsol and RPBE, in our DFT code, 2 runs (112 atoms): 32 s each on one H200."]}